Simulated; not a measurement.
{"formula": "AlVTe2O8", "space_group": "P2_1/c", "property": "the band gap in the modified Becke–Johnson potential, a semilocal stand-in for a hybrid", "method": {"name": "the mBJ potential, starting from the crystal as relaxed in r²SCAN+rVV10", "program": "VASP 6.6.1", "run_in": "mBJ", "in_general": "Tran and Blaha's potential (2009) is made for gaps. It is self-consistent on the ground state's structure and magnetic order, without spin–orbit coupling. In our tests against measured gaps, it erred by 0.2 eV without bias for 29 common s–p semiconductors, where r²SCAN was 0.55 too low. mBJ averaged 0.7 too low for wide-gap insulators, 0.4 for empty d shells and 1.3 for copper(I). Open d shells can be far off. VASP gives the potential and its levels, and our own scripts find the band edges.", "caveats": ["The authors of mBJ fitted its two parameters to the measured band gaps of 23 solids, and this crystal may have been among them."]}, "structure": {"cell": {"a": 7.846, "b": 4.8, "c": 17.574, "beta": 113.23}, "sites": [["Al", "4e", 0.011, 0.2498, 0.1758], ["V", "4e", 0.2766, 0.2272, 0.4288], ["Te", "4e", 0.205, 0.6723, 0.0675], ["Te", "4e", 0.3339, 0.7373, 0.7796], ["O", "4e", 0.0332, 0.0798, 0.5796], ["O", "4e", 0.0989, 0.0449, 0.9008], ["O", "4e", 0.0991, 0.5689, 0.2501], ["O", "4e", 0.2226, 0.5675, 0.8624], ["O", "4e", 0.2342, 0.0769, 0.2148], ["O", "4e", 0.3335, 0.1094, 0.5336], ["O", "4e", 0.3738, 0.6116, 0.1795], ["O", "4e", 0.4522, 0.1234, 0.9196]], "relaxed_in": "r²SCAN+rVV10", "starting_structure": "a measured one from the Crystallography Open Database"}, "values": {"band_gap_in_mBJ_in_eV": 3.13, "excess_of_the_least_direct_gap_over_the_band_gap_in_mBJ_in_eV": 0.02}, "notes_on_the_results": {"notes": ["Band gap in mBJ, by VASP, on the structure that r²SCAN+rVV10 gave: 3.13 eV, indirect, from a point near k = (0, 0.26, 0) to the zone-boundary point k = (0.5, 0, 0). The least direct gap is 3.15 eV, at a point near k = (0.43, 0, −0.57). Here k is in the reciprocal axes of the conventional cell.", "The potential's strength c, which follows from the cell's mean of |∇ρ|/ρ, is 1.41. Becke and Johnson's own potential has c = 1.", "Band gap in r²SCAN+rVV10 itself, by our DFT code in the ground state: 2.94 eV, indirect, from a point near k = (0, 0.29, 0) to the zone-boundary point k = (0.5, 0, −0.5)."]}, "run_times": {"this_calculation": ["VASP, mBJ ground state and band-edge search (48 atoms, 18 k-points): 41 min on 16 vCPUs (Intel Xeon)."]}}